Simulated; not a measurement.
{"formula": "YCu3Rh4O12", "space_group": "Im-3", "property": "spin–orbit splittings at the band edges", "method": {"name": "r²SCAN with spin–orbit coupling", "program": "dft", "known_error": "In our tests on 11 semiconductors with no atom heavier than tellurium, r²SCAN's split-off energies were typically 5% under the measured ones (in Carrier and Wei, arXiv:cond-mat/0403409), while its gaps are usually too narrow, and its spin splittings have had only one test against measurement (Sakano et al., arXiv:1205.3005)."}, "notes": ["The bands, and so the gap, were made self-consistent with spin–orbit coupling, with no atom moved.", "The remaining notes are on the crystal's structure and ground state.", "r²SCAN binds monovalent Cu in oxides too weakly against divalent Cu and the metal, by about 0.1 eV for each Cu atom in our test against measurement. So it makes Cu₂O unstable against CuO and Cu, though the real one is stable.", "r²SCAN puts Cu's and Ag's filled d levels too high, so such a compound's gap is typically 0.8 to 1.5 eV too narrow, and can close."], "values": {"r²SCAN_gap_without_the_coupling_eV": 0.06, "r²SCAN_gap_with_the_coupling_eV": 0.0}, "structure": {"cell": {"a": 7.404}, "sites": [["Y", "2a", 0, 0, 0], ["Cu", "6b", 0, 0.5, 0.5], ["Rh", "8c", 0.25, 0.25, 0.25], ["O", "24g", 0, 0.1631, 0.3049]], "relaxed_in": "r²SCAN", "starting_structure": "a calculated one from the Alexandria database"}, "ground_state": {"method": "r²SCAN", "program": "dft", "energy_above_hull_meV_per_atom": 26, "magnetic_order": "none"}, "notes_on_the_results": {"notes": ["With the coupling any gap is under 0.05 eV in this functional, so there are no band edges to tell of.", "HSE06 with the coupling keeps a gap, of 1.14 eV."]}, "run_times": {"this_property": ["r²SCAN+SOC single point with band energies (20 atoms, 5×5×5 k-mesh, with a search for the band edges over many further k-points): 11 s on 16 vCPUs (Intel Xeon)."]}}